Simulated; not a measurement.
{"formula": "AgMnO4", "space_group": "P2_1/c", "property": "Bader charges", "method": {"name": "r²SCAN, with Bader's analysis of the density", "program": "our DFT code", "known_error": "In our tests on over 100 crystals, our DFT code's and VASP's mean charges of an element differed by 0.01 e in the median, and by about 0.3 e at most, in perchlorates, where our DFT code's match a calculation with all the electrons."}, "notes": ["Sites are numbered by element in the order of the structure's list, and are given only where an element's atoms differ by 0.05 e or more.", "A Bader charge is not an oxidation state: in a salt it's usually smaller, and in an alloy it also counts how the atoms share the space.", "Our own script averages the atoms' charges, and gives any maximum of the density on a bond between two like atoms of a non-metal or metalloid to those atoms.", "The remaining notes are on the crystal's structure and ground state.", "r²SCAN puts Cu's and Ag's filled d levels too high, so such a compound's gap is typically 0.8 to 1.5 eV too narrow, and can close."], "values": {"mean_charges_e": {"Ag": 0.99, "Mn": 2.06, "O": -0.76}, "charges_of_unlike_sites_e": {"O1": -0.8, "O2": -0.71, "O3": -0.74, "O4": -0.79}, "mean_basin_volumes_Å3": {"Ag": 16.1, "Mn": 7.2, "O": 14.4}}, "structure": {"cell": {"a": 5.568, "b": 8.269, "c": 8.687, "beta": 126.11}, "sites": [["Ag", "4e", 0.0986, 0.0395, 0.343], ["Mn", "4e", 0.3915, 0.6884, 0.6532], ["O", "4e", 0.1973, 0.646, 0.0892], ["O", "4e", 0.23, 0.5612, 0.4826], ["O", "4e", 0.2818, 0.2264, 0.788], ["O", "4e", 0.4212, 0.6152, 0.8369]], "relaxed_in": "r²SCAN", "starting_structure": "a measured one from the Crystallography Open Database"}, "ground_state": {"method": "r²SCAN", "program": "our DFT code", "energy_above_hull_meV_per_atom": 75, "magnetic_order": "none"}, "run_times": {"this_property": ["Our DFT code, r²SCAN single point with Bader charges (24 atoms, 120 k-points): 21 s on 16 vCPUs (AMD EPYC)."]}}